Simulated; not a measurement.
{"formula": "LaNpO2S", "space_group": "P3m1", "property": "magnetic ground state among collinear orders", "method": {"name": "r²SCAN", "program": "dft", "known_error": "On compounds of Ce, Yb and the actinides in our tests, it told rightly whether a magnet has a net moment or is an antiferromagnet in 29 of 41, and gave moments to 30 of 43 that have no magnetic order."}, "notes": ["The moments are spins alone, and a site's is that within a sphere whose radius is about 0.4 of its atom's shortest bond.", "A label such as O1 counts that element's sites, in the structure's order.", "The values with spin–orbit coupling rest on a further run, with no atom moved and the spins started along c. All the others leave it out. A small change in an actinide's spin doesn't show that the coupling matters little.", "A partly filled 5f shell has several states in r²SCAN, and a calculation can end in one that is up to 0.1 eV per atom above the lowest, with another gap and another ranking of the magnetic orders.", "The moments on neptunium are the spins alone, without the orbital moment, which opposes the spin and is usually as large or larger. The real moments on neptunium, and their order, may be quite different, or they may vanish.", "r²SCAN puts the filled 5f levels of neptunium too high and the empty ones too low, so the real gap may be much wider than r²SCAN's, as it was by 1.5 to 2 eV in our tests of three dioxides.", "With spin–orbit coupling a gap in r²SCAN is usually too narrow, so it needn't be nearer the real one than the gap without."], "caution": "Some of these results are doubtful; see the notes after them.", "structure": {"cell": {"a": 3.993, "c": 6.892}, "sites": [["La", "1a", 0, 0, 0], ["Np", "1b", "1/3", "2/3", 0.4412], ["O", "1a", 0, 0, 0.3574], ["O", "1b", "1/3", "2/3", 0.1022], ["S", "1c", "2/3", "1/3", 0.72]], "relaxed_in": "r²SCAN", "starting_structure": "a calculated one from the Open Quantum Materials Database"}, "values": {"magnetic_order": "ferromagnetic", "kind_of_order_is_decided_in_this_method": false, "net_moment_μB_per_formula_unit": 4.0, "magnetisation_T": 0.49, "site_moments_μB": {"Np": 3.28, "O1": -0.03}, "with_spin_orbit": {"sizes_of_spin_moments_μB": {"Np": 3.13}, "net_spin_moment_μB_per_formula_unit": 3.87}, "without_it_on_the_same_k_points": {"sizes_of_spin_moments_μB": {"Np": 3.28}, "net_spin_moment_μB_per_formula_unit": 4.0}, "list_of_orders_from_another_structure_or_filling": [{"order": "spins opposed in 2/3 of the Np–Np pairs at 3.99 Å, all at 6.87 Å and 1/3 at 6.91 Å", "energy_meV_per_magnetic_atom": -131}, {"order": "spins opposed in 2/3 of the Np–Np pairs at 3.99 Å, none at 6.87 Å and 1/3 at 6.91 Å", "energy_meV_per_magnetic_atom": -130}, {"order": "spins opposed in none of the Np–Np pairs at 3.99 Å, all at 6.87 Å and none at 6.91 Å", "energy_meV_per_magnetic_atom": -1.9}, {"order": "parallel spins", "energy_meV_per_magnetic_atom": 0}]}, "ground_state": {"method": "r²SCAN", "program": "dft", "energy_above_hull_meV_per_atom": 5}, "notes_on_the_results": {"notes": ["By their coarse meshes of k-points, the list's energies can be several meV off.", "The magnetic order is undecided, since the lowest states are too close to rank with confidence. One of them has opposed spins and no net moment, and the values are for another.", "This is the lowest state found from six collinear starts. The list's distances and energies, per Np, are from rougher runs with fewer k-points, on the structure to which parallel spins first relaxed. With the two compared states relaxed and with the full k-points, the best other state lies 0.7 meV per Np higher. The gap depends on the order: in r²SCAN and on the same k-points, another state, with opposed spins and no net moment, has a gap that is 0.13 eV wider. The list leaves out further states, from +27 up.", "Parallel spins gain 143 meV per Np by a distortion that changes the crystal's symmetry, to which an opposed order led, and the comparison allows for that. Much of that gain may come from another filling of the f orbitals, and not from the atoms' moves.", "A distortion to a lower symmetry strains the crystal by up to 0.2% and shifts atoms by up to 0.01 Å, which is averaged out in the structure that is given. Before that averaging, Np has 4 O (1 at 2.34, 2 at 2.37 and 1 at 2.39 Å).", "The list is from before parallel spins gained 143 meV per Np, so its differences hold much of that gain, and aren't couplings of the spins."]}}